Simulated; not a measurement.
{"formula": "C16H28CuN4O14", "space_group": "P-1", "property": "Bader charges", "method": {"name": "r²SCAN+rVV10, with Bader's analysis of the density", "program": "our DFT code", "known_error": "In our tests on over 100 crystals, our DFT code's and VASP's mean charges of an element differed by 0.01 e in the median, and by about 0.3 e at most, in perchlorates, where our DFT code's match a calculation with all the electrons."}, "notes": ["Sites are numbered by element in the order of the structure's list, and are given only where an element's atoms differ by 0.05 e or more.", "A Bader charge is not an oxidation state: in a salt it's usually smaller, and in an alloy it also counts how the atoms share the space.", "Our own script averages the atoms' charges, and gives any maximum of the density on a bond between two like atoms of a non-metal or metalloid to those atoms.", "The remaining notes are on the crystal's structure and ground state.", "r²SCAN binds monovalent Cu in oxides too weakly against divalent Cu and the metal, by about 0.1 eV for each Cu atom in our test against measurement. So it makes Cu₂O unstable against CuO and Cu, though the real one is stable.", "Without a U, the gap in r²SCAN+rVV10 of a compound with moments on an open d shell can be several times too narrow.", "r²SCAN+rVV10 can choose the wrong magnetic order, or give one to a crystal that really has none."], "caution": "The crystal's structure or ground state is in some doubt; see the notes after the results.", "values": {"mean_charges_e": {"N": -1.26, "H": 0.42, "Cu": 1.24, "C": 0.61, "O": -1.27}, "charges_of_unlike_sites_e": {"N1": -1.33, "N2": -1.2, "H1": 0.62, "H2": 0.62, "H3": 0.63, "H4": 0.13, "H5": 0.14, "H6": 0.62, "H7": 0.65, "H8": 0.06, "H9": 0.06, "H10": 0.13, "H11": 0.52, "H12": 0.65, "H13": 0.52, "H14": 0.52, "C1": 0.54, "C2": 0.51, "C3": -0.01, "C4": -0.01, "C5": 1.76, "C6": 1.77, "C7": -0.03, "C8": 0.34}, "mean_basin_volumes_Å3": {"N": 12.6, "H": 3.3, "Cu": 9.9, "C": 7.9, "O": 17.6}}, "structure": {"cell": {"a": 6.532, "b": 8.424, "c": 10.877, "alpha": 77.97, "beta": 76.06, "gamma": 67.55}, "sites": [["N", "2i", 0.1428, 0.7481, 0.9803], ["N", "2i", 0.4518, 0.2354, 0.4869], ["H", "2i", 0.099, 0.6094, 0.3791], ["H", "2i", 0.1294, 0.6573, 0.5005], ["H", "2i", 0.1243, 0.8738, 0.2941], ["H", "2i", 0.1311, 0.6899, 0.1747], ["H", "2i", 0.1568, 0.7838, 0.7852], ["H", "2i", 0.2227, 0.0156, 0.2159], ["H", "2i", 0.2781, 0.1415, 0.8499], ["H", "2i", 0.2911, 0.9957, 0.4624], ["H", "2i", 0.3373, 0.9657, 0.621], ["H", "2i", 0.3673, 0.2563, 0.9667], ["H", "2i", 0.3215, 0.2826, 0.4347], ["H", "2i", 0.4099, 0.9409, 0.8787], ["H", "2i", 0.3855, 0.2583, 0.5818], ["H", "2i", 0.4484, 0.69, 0.5532], ["Cu", "1a", 0, 0, 0], ["C", "2i", 0.1731, 0.6356, 0.0866], ["C", "2i", 0.1903, 0.6876, 0.8681], ["C", "2i", 0.2542, 0.4574, 0.0857], ["C", "2i", 0.2692, 0.5115, 0.8589], ["C", "2i", 0.2724, 0.3403, 0.2106], ["C", "2i", 0.2983, 0.4512, 0.7328], ["C", "2i", 0.3049, 0.3947, 0.9698], ["C", "2i", 0.4201, 0.9499, 0.5221], ["O", "2i", 0.0695, 0.7089, 0.422], ["O", "2i", 0.1276, 0.9517, 0.2137], ["O", "2i", 0.1881, 0.4115, 0.3102], ["O", "2i", 0.2803, 0.0384, 0.9145], ["O", "2i", 0.3006, 0.5567, 0.6332], ["O", "2i", 0.3131, 0.2961, 0.7364], ["O", "2i", 0.3668, 0.179, 0.2082]], "relaxed_in": "r²SCAN+rVV10", "starting_structure": "a measured one from the Crystallography Open Database"}, "ground_state": {"method": "r²SCAN+rVV10", "program": "our DFT code", "energy_above_hull_meV_per_atom": 133, "magnetic_order": "ferromagnetic", "kind_of_order_is_decided_in_this_method": false}, "notes_on_the_results": {"notes": ["The remaining notes are on the crystal's structure and ground state.", "Its volume ends 6% smaller than in the measured structure from which it began. The calculation leaves out thermal and zero-point expansion.", "The magnetic order is undecided, since the lowest states are too close to rank with confidence.", "The gap depends on the order: in r²SCAN+rVV10 and on the same k-points, another state, with opposed spins and no net moment, has a gap that is 0.07 eV wider."]}, "run_times": {"this_property": ["Our DFT code, r²SCAN+rVV10 single point with Bader charges (63 atoms, 96 k-points, spin-polarised): 1.7 min on 16 vCPUs (AMD EPYC)."]}}